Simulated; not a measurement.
{"formula": "IrBrCl2", "space_group": "C2/m", "property": "spin–orbit splittings at the band edges", "method": {"name": "r²SCAN with spin–orbit coupling", "program": "dft", "known_error": "In our tests on 11 semiconductors with no atom heavier than tellurium, r²SCAN's split-off energies were typically 5% under the measured ones (in Carrier and Wei, arXiv:cond-mat/0403409), while its gaps are usually too narrow, and its spin splittings have had only one test against measurement (Sakano et al., arXiv:1205.3005)."}, "notes": ["The bands, and so the gap, were made self-consistent with spin–orbit coupling, with no atom moved.", "The crystal has an inversion, which with time reversal keeps every level twofold, so no band's spins are split.", "Coordinates of k are in the reciprocal axes of the conventional cell.", "The remaining notes are on the crystal's structure and ground state.", "In our tests on compounds of Rh, Ir, Pd, Pt or Au with oxygen or a halogen, the gap in r²SCAN+rVV10 was typically 30 to 50% narrower than HSE06's, which may itself be too wide."], "values": {"r²SCAN_gap_without_the_coupling_eV": 1.9, "r²SCAN_gap_with_the_coupling_eV": 1.85, "valence_top_at": "zone-boundary point k = (0, 1, 0)", "conduction_bottom_at": "near k = (0.19, 0.98, 0.33)", "valence_spin_splitting_meV": 0, "valence_spin_splitting_coefficient_α_eV_Å": 0, "conduction_spin_splitting_meV": 0, "conduction_spin_splitting_coefficient_α_eV_Å": 0}, "structure": {"cell": {"a": 6.059, "b": 10.79, "c": 6.012, "beta": 107.44}, "sites": [["Ir", "4g", 0, 0.1688, 0], ["Br", "4i", 0.2281, 0, 0.2421], ["Cl", "8j", 0.2443, 0.3227, 0.2268]], "relaxed_in": "r²SCAN+rVV10", "starting_structure": "a calculated one, made by putting other elements into a structure from the Materials Project or the Crystallography Open Database and relaxing it with the learned potential PET-OMat"}, "ground_state": {"method": "r²SCAN+rVV10", "program": "dft", "energy_above_hull_meV_per_atom": 2, "magnetic_order": "none"}, "notes_on_the_results": {"notes": ["Without the coupling, the valence edge at the zone-boundary point k = (0, 1, 0) has three levels within 529 meV. With it, the second pair of levels there lies 435 meV lower than the first, and the third 695 meV lower. The closest fit to one threefold level has a split-off energy of 331 meV. That doesn't count as a value, since levels so far apart may be unrelated, and fit by chance.", "Without the coupling, the conduction edge isn't a threefold level that lies clear of the other bands, so it gets no split-off energy."]}, "run_times": {"this_property": ["r²SCAN single point, 2 runs (8 atoms): 7 s (60 k-points) and 12 s (6×6×6 k-mesh) on 4 vCPUs (Intel Xeon).", "r²SCAN single point with band energies, 2 runs (8 atoms, 60 k-points): 8 s (bands at 27 k-points) and 14 s (bands at 95 k-points) on 4 vCPUs (Intel Xeon).", "r²SCAN+SOC single point with band energies (8 atoms, 60 k-points, with a search for the band edges over many further k-points): 16 s on 16 vCPUs (Intel Xeon).", "Together these used 7.0 vCPU-minutes."]}}